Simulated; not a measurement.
{"formula": "AgAuO2", "space_group": "P2_1/c", "property": "point defect", "of": {"defect": "N on O's site"}, "method": {"name": "HSE06 supercell at one k-point, with the atoms held where r²SCAN left them after a search in PBEsol, and corrected for its size", "program": "VASP 6.6.1, with our DFT code for the band gap and the permittivities, and pydefect 0.10.1 for the correction"}, "notes": ["Charges from +1 to −1 were calculated, in a supercell of 64 atoms whose images lie 10.3 Å apart. There, at one mean-value k-point, away from Γ, VASP relaxed nine defect structures with PBEsol, and then, with r²SCAN, the best at each charge that the defect held. A relaxation stops, often at its first step in the second functional, once it is predicted to gain under 4 meV more in the first or 8 meV in the second, and that gain is counted. One that runs out of steps may have up to 50 meV left. The size correction (after Kumagai and Oba) uses a static permittivity of 8.6 to 17.8 by axis.", "Only the nearest neighbours are listed, so longer bonds may be left out.", "The remaining notes are on the crystal's structure and ground state.", "r²SCAN puts Cu's and Ag's filled d levels too high, so such a compound's gap is typically 0.8 to 1.5 eV too narrow, and can close."], "caution": "The crystal's structure or ground state is in some doubt; see the notes after the results.", "values": {"host_band_gap_eV": 1.81, "stable_charges": [0, -1], "transition_levels": [{"charges": "0/-1", "above_valence_band_eV": 1.26, "below_conduction_band_eV": 0.56}]}, "structure": {"cell": {"a": 5.663, "b": 3.852, "c": 5.478, "beta": 104.6}, "sites": [["Ag", "2a", 0, 0, 0], ["Au", "2d", 0.5, 0, 0.5], ["O", "4e", 0.3021, 0.2062, 0.7202]], "relaxed_in": "r²SCAN", "starting_structure": "a calculated one from the Materials Project"}, "ground_state": {"method": "r²SCAN", "program": "our DFT code", "energy_above_hull_meV_per_atom": 0, "magnetic_order": "none"}, "notes_on_the_results": {"notes": ["VASP then ran HSE06 on three of the defect's structures and on the perfect cell, with the atoms held. Those are the states that were stable in r²SCAN or might become so, and the hybrid hasn't tested any other charge. The valence-band top is the perfect cell's highest level, moved by r²SCAN's step from its k-point to the true top, and the gap of 1.8 eV is HSE06's by our DFT code. These values leave out spin–orbit coupling, which widens the ground state's gap by 0.03 eV.", "As the Fermi level rises through the gap, the defect's charge goes from 0 to −1. (0/−1) lies 1.26 eV above the valence-band top and 0.56 eV below the conduction-band bottom. No positive state was found to be stable in the gap.", "Counting from the valence-band top, the study from r²SCAN's energies, in the same gap, has (0/−1) at 1.36 eV.", "At a charge of −1, it has 2 Au at 2.00 Å and 2 Ag at 2.10 to 2.15 Å, where O had 2 Au at 2.01 Å and 1 Ag at 2.15 Å, and one Ag atom has moved 0.8 Å towards the defect's site. At a charge of 0, with one unpaired electron and 54% of the atoms' spin on one N, it has 2 Au at 1.99 Å and 2 Ag at 2.09 to 2.17 Å, where O had 2 Au at 2.01 Å and 1 Ag at 2.15 Å, and one Ag atom has moved 0.7 Å towards the defect's site.", "The remaining notes are on the crystal's structure and ground state.", "Only estimates put some other structures of this formula higher, so one may still be lower. They rest partly on a stored DFT result in VASP's r²SCAN, shifted by a fit to the scale of our DFT code's r²SCAN, and partly on a structure that a learned potential relaxed, and DFT didn't."], "on_the_method": {"known_error": "Only two deep acceptors' levels were checked, which were 0.06 and 0.13 eV deeper than measured."}}, "run_times": {"this_property": ["Our DFT code, r²SCAN single point (8 atoms, 90 k-points): 6 s on 4 vCPUs (AMD EPYC).", "Our DFT code, HSE06 single point with band energies (8 atoms, 147 k-points, bands at 3 k-points): 68 s on 16 vCPUs (AMD EPYC).", "Our DFT code, r²SCAN single point with band energies (8 atoms, 160 k-points, bands at 4 k-points): 8 s on 4 vCPUs (AMD EPYC).", "Our DFT code, r²SCAN DFPT Γ-point phonons, permittivity and Born charges with their ground state (8 atoms, 210 k-points, further k-points of its own for the field's response): 49 s on 16 vCPUs (AMD EPYC).", "pydefect, finite-size charge corrections, 19 runs: 2 to 4 s each on 4 vCPUs (AMD EPYC), summing to 53 s.", "Its runs, timed or not, include those on the perfect crystal, and the semilocal search for the defect's structures."]}}